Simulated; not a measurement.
{"formula": "YPTe", "space_group": "Pnma", "property": "optical response and colour of a metal", "method": {"name": "r²SCAN", "program": "dft", "known_error": "In our tests on 21 metals, its reflectance near 633 nm missed the measured one by 4 percentage points in the median, but by 19 to 28 in copper, TiN and AuAl₂, and in an earlier test by 38 in VN."}, "notes": ["The spectrum is that of independent particles, without local fields or spin–orbit coupling. The free electrons' damping isn't calculated, but taken as 0.1 eV. The transitions between bands are smeared by 0.1 eV, and their lifetimes, which would smooth peaks and dips, are left out.", "A reflectance is a flat surface's at normal incidence, and the colour is that of its mirror reflection in daylight. They and ε are means over polarisations. The film is free-standing and has that mean ε, and the sunlight is AM1.5G. The sphere is far smaller than the wavelength, and a value for a range is a mean over photon energy."], "caution": "Some of these results are doubtful; see the notes after them.", "structure": {"cell": {"a": 7.472, "b": 3.945, "c": 9.866}, "sites": [["Y", "4c", 0.2349, 0.25, 0.1572], ["P", "4c", 0.0841, 0.25, 0.4637], ["Te", "4c", 0.0862, 0.25, 0.8529]], "relaxed_in": "r²SCAN", "starting_structure": "a calculated one from the Alexandria database"}, "values": {"unscreened_plasma_energy_of_free_electrons_eV": null, "polarisation_of_plasmon_and_onset": "none, as they are those of the mean ε", "lowest_plasmon_eV": null, "interband_onset_eV": null, "reflectance_percent": {"450 nm": 45, "550 nm": 43, "633 nm": 41, "650 nm": 41}, "permittivity_at_633_nm": {"ε1": 17, "ε2": 9.7}, "interband_ε2": {"0.5 eV": 11, "0.75 eV": 6.4, "1 eV": 4.3, "1.25 eV": 6.0, "1.5 eV": 5.9, "2 eV": 10, "3 eV": 15, "5 eV": 12}, "colour_CIELAB": {"L*": 71, "a*": 0, "b*": -2, "C*": 2}, "sunlight_absorbed_by_an_opaque_piece_percent": 60, "daylight_through_a_10_nm_film_percent": 29, "width_of_hyperbolic_range_eV": 0.0, "absorption_of_a_small_sphere_in_water_um2_per_um3": {"400 to 700 nm": 6.4, "700 to 1350 nm": 2.0}, "mean_interband_ε2_from_800_to_2500_nm": 6.2}, "ground_state": {"method": "r²SCAN", "program": "dft", "energy_above_hull_meV_per_atom": 65, "magnetic_order": "none"}, "notes_on_the_results": {"notes": ["In this method it is a semimetal, whose few free carriers depend on how the Fermi level is smeared. Their plasma energy comes out about 0.3 eV (0.3 along a, 0.2 along b and 0.4 along c), which is too rough to count as a value, and the plasmon gets none either.", "Up to 8 eV, the mean ε₂ of the transitions between bands has a local peak of 17 at 3.9 eV. It is already over 1 at 0.3 eV, the lowest energy that is looked at, so no onset is given.", "At 633 nm, by axis, ε is 19 + 6.9i along a, 21 + 18i along b and 13 + 4.4i along c. Depending on the polarisation, it reflects 41% along a, 48% along b and 34% along c, a contrast of 15 points by the unrounded values.", "The absorption of a small sphere of it in water has no strong, clear peak between 0.5 and 5 eV, but rises to 44 μm² per μm³ by 5 eV. The sphere's plasmon needs ε₁ near −3.5 and a small ε₂.", "From 4.59 eV to 4.90 eV, ε₁ is negative for one polarisation and positive for another, and that is the widest of several such stretches. But to count as hyperbolic it has to be larger in size than ε₂ in both, and no such range is 0.05 eV wide. Within that stretch it comes nearest at 4.74 eV, where ε is −0.97 + 14i along a, −1.6 + 14i along b and 1.6 + 13i along c.", "The remaining notes are on the crystal's structure and ground state.", "The ground state's bands, in r²SCAN, touch or overlap only slightly, and that functional can close a real gap."]}, "run_times": {"this_property": ["r²SCAN single point with independent-particle optics (12 atoms, 120 k-points, 60-point k-mesh for the optics, 165 bands, k·p interpolation between the k-points): 1.8 min on 4 vCPUs (AMD EPYC)."]}}